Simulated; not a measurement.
{"formula": "Sc5BTe4", "space_group": "I4/m", "property": "band gap", "method": {"name": "HSE06, without phonons or spin–orbit coupling", "program": "dft", "known_error": "In our tests HSE06 left no gap in two magnets that are measured to have one of about 1 eV or more."}, "notes": ["The calculation keeps the crystal's symmetry, so it could miss a gap that needs orbitals or charges to order, or atoms to pair."], "caution": "The crystal's structure or ground state is in some doubt; see the notes after the results.", "values": {"band_gap_eV": 0.0, "sizes_of_the_largest_moments_within_atomic_spheres_μB": {"Sc": 0.14}}, "structure": {"cell": {"a": 9.15, "c": 5.693}, "sites": [["Sc", "2a", 0, 0, 0], ["Sc", "8h", 0.2574, 0.4144, 0], ["B", "2b", 0, 0, 0.5], ["Te", "8h", 0.0917, 0.6939, 0]], "relaxed_in": "r²SCAN", "starting_structure": "a guess, made by putting other elements into a known structure and scaling its cell"}, "ground_state": {"method": "r²SCAN", "program": "dft", "energy_above_hull_meV_per_atom": 54, "band_gap_eV": 0.0, "band_gap_with_spin_orbit_eV": 0.0, "magnetic_order": "antiferromagnetic"}, "notes_on_the_results": {"notes": ["The remaining notes are on the crystal's structure and ground state.", "Only some starts reach its moments, and DFT often gives such a metal moments that the real one lacks, so this one's may not be real."]}, "run_times": {"this_property": ["HSE06 single point with band energies (20 atoms, 45 k-points, bands at 9 k-points, spin-polarised): 62 s on 32 vCPUs (AMD EPYC)."]}}